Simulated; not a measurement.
{"formula": "InAs", "space_group": "F-43m", "property": "a dopant's or impurity's charge states, levels and formation energy", "of": {"defect": "Ge on In's site"}, "series": ["Guests on In's site in InAs (F-43m)", "Ge on In's site in different crystals"], "results": {"r²SCAN+rVV10": {"method": {"name": "r²SCAN+rVV10 supercell at one k-point, searched from several starting structures in PBEsol, corrected for its size, and set against HSE06's band edges, with the energies of the states that are stable or nearly so from a larger supercell of 128 atoms at four k-points", "program": "VASP 6.6.1 for the supercells and the alignment of the band edges, and our DFT code for the host's permittivities, gap in HSE06 and competing phases, with our own scripts for the search, the relaxations and the size correction", "known_error": "As it's run here, 16 levels of single donors were 0.12 eV from measured ones on average, or 39% of their mean depth. It gave no value for 4 more, which may be the harder ones. For impurities of all sorts it missed our pass mark in Ge, since it lacked over a fifth of the levels and it often mistook the change from one guest to another: 29 levels were 24% of the gap off on average, and mostly too high. The tests of the method as it's run here weren't blind: the calculation, and our rules for which values count, were refined after results on those cases had been seen, though nothing was fitted to them. With earlier builds and no larger supercell, a blind test missed our pass mark on 20 donors, whose depths were 0.15 eV from measured ones on average (75% of the mean depth). Formation energies were checked only for 8 interstitial 3d metals in Si, and were 0.43 eV (16%) from measured ones on average, and mostly too low.", "formation_energies": "They are VASP's, all shifted by under 0.01 eV, which is our DFT code's difference from it on single points at a charge of +1, each with its own elements. That is because VASP's PAW files here are lighter."}, "values": {"host_band_gap_in_HSE06_eV": 0.43, "stable_charges": [1, 0], "transition_levels": [{"charges": "+1/0", "rests_on": "a hydrogen-like model with r²SCAN's band mass", "above_valence_band_eV": 0.42, "below_conduction_band_eV": 0.0, "kind": "shallow donor"}], "formation_energy_with_fermi_level_at_valence_band_top_eV": {"+1": -0.15, "0": 0.27}, "formation_energy_with_fermi_level_in_mid_gap_eV": 0.06, "growth_for_these_energies": {"favours_the_defect": "most", "chemical_potentials_from_elements_at_0_K_eV": {"Ge": -0.04, "In": -0.66}, "in_equilibrium_with": ["solid GeAs from the Materials Project"]}}, "bader_charges": {"method": "Bader's partition of r²SCAN+rVV10's density in our DFT code, on VASP's structures and spins, in units of e. They are usually much smaller than formal charges.", "by_the_cell's_charge": {"+1": {"guest": 0.55, "atom_that_it_replaces": 0.84, "nearest_neighbours": [{"element": "As", "count": 4, "mean_charge": -0.69, "in_the_perfect_crystal": -0.84}]}}}, "second_code": {"method": "Our DFT code repeated the stable states in r²SCAN+rVV10 as single points on VASP's structures and spins, with its own PAW files and its own energies of the elements. It then searched each for a lower electronic state, with the spin free and the atoms held. The structures, the band edges, any change in a larger supercell and any hydrogen-like estimate are taken from the first calculation, so those aren't checked.", "formation_energy_from_the_elements_in_mid_gap": {"VASP_eV": 0.67, "dft_eV": 0.67, "difference_as_percent": 0.6}, "search_by_charge": {"+1": "It found no state more than 0.05 eV lower."}}}, "HSE06": {"method": {"name": "HSE06 supercell at one k-point, with the atoms relaxed from where r²SCAN+rVV10 left them after a search in PBEsol, and corrected for its size, with r²SCAN+rVV10's changes of energy in a larger supercell of 128 atoms at four k-points", "program": "Our DFT code, after the semilocal runs in VASP 6.6.1, with our own scripts for the search, the relaxations and the size correction", "known_error": "As it's run here, 19 levels of single donors were 0.10 eV from measured ones on average, or 32% of their mean depth. It gave no value for 1 more, which may be the harder ones. For impurities of all sorts it missed our pass mark in Ge, since it lacked over a fifth of the levels and it often mistook the change from one guest to another: 30 levels were 24% of the gap off on average, and mostly too high. The tests of the method as it's run here weren't blind: the calculation, and our rules for which values count, were refined after results on those cases had been seen, though nothing was fitted to them. With an earlier build of VASP, no larger supercell and the atoms held, a blind test missed our pass mark on 20 donors, whose depths were 0.13 eV from measured ones on average (59% of the mean depth)."}, "values": {"host_band_gap_eV": 0.43, "stable_charges": [1, 0], "transition_levels": [{"charges": "+1/0", "rests_on": "a hydrogen-like model with r²SCAN's band mass", "above_valence_band_eV": 0.43, "below_conduction_band_eV": 0.0, "kind": "shallow donor"}]}}, "DD-RSH-CAM": {"method": {"name": "DD-RSH-CAM supercell at one k-point, with the atoms relaxed from where r²SCAN+rVV10 left them after a search in PBEsol, and corrected for its size, with r²SCAN+rVV10's changes of energy in a larger supercell of 128 atoms at four k-points", "program": "Our DFT code, after the semilocal runs in VASP 6.6.1, with our own scripts for the search, the relaxations and the size correction", "known_error": "As it's run here, 20 levels of single donors were 0.15 eV from measured ones on average, or 50% of their mean depth, and mostly too deep. For impurities of all sorts it missed our pass mark in Ge, since it lacked over a fifth of the levels and it often mistook the change from one guest to another: 30 levels were 23% of the gap off on average, and mostly too high. The tests of the method as it's run here weren't blind: the calculation, and our rules for which values count, were refined after results on those cases had been seen, though nothing was fitted to them. With an earlier build of VASP, no larger supercell and the atoms held, a blind test missed our pass mark on 17 donors, whose depths were 0.19 eV from measured ones on average (79% of the mean depth)."}, "values": {"host_band_gap_eV": 0.53, "stable_charges": [1, 0], "transition_levels": [{"charges": "+1/0", "rests_on": "a hydrogen-like model with r²SCAN's band mass", "above_valence_band_eV": 0.53, "below_conduction_band_eV": 0.0, "kind": "shallow donor"}]}}}, "agreement": "The functionals r²SCAN+rVV10, HSE06 and DD-RSH-CAM agree that this defect can turn positive (a donor level), and that it is stable at a charge of +1 and 0. A level counts here however deep it is, and needn't dope the crystal. The one level that can be compared is (+1/0): r²SCAN+rVV10, HSE06 and DD-RSH-CAM make it shallow by the same hydrogen-like model, and differ by 2% of the gap. These results aren't independent: the hybrids start from r²SCAN+rVV10's structures and spins, or from each other's, and try no other charge, and r²SCAN+rVV10 takes HSE06's band edges.", "formation_energy_from_the_elements_in_mid_gap": {"about": "The guest comes from its element at 0 K, and any atom that it replaces returns to its own, so no compound limits their chemical potentials. The Fermi level is in the middle of HSE06's gap, and each method has its own lowest charge there. The elements have r²SCAN's structures and magnetic orders in each method, but for weak moments and moves worth under 0.05 eV, and any change that r²SCAN found in a larger supercell is added in each. Unless it's noted otherwise, the r²SCAN and rev-vdW-DF2 values are VASP's, shifted by our DFT code's difference from it on single points in r²SCAN. The HSE06 value comes from the same code and supercells as its levels, with no dispersion forces. The rev-vdW-DF2 value comes from single points in VASP on r²SCAN's structures and spins, at each charge within 0.5 eV of the lowest in r²SCAN. HSE06's and rev-vdW-DF2's formation energies haven't been checked against measurements.", "r²SCAN+rVV10": {"program": "VASP, shifted towards our DFT code", "charge": 1, "energy_eV": 0.67}, "HSE06": {"program": "our DFT code", "charge": 1, "energy_eV": 0.53, "by_charge_with_fermi_level_at_valence_band_top_eV": {"+1": 0.32}}, "rev-vdW-DF2": {"program": "VASP, shifted towards our DFT code", "charge": 1, "energy_eV": 0.23}, "agreement": {"on_the_sign": "they agree", "spread_eV": 0.44, "spread_as_percent_of_the_mean_size": 92}}, "explaining_quantities": {"about": "These are for the first supercell, and the charges that came out stable, except those whose energy is only an estimate. Each functional relaxes from the last one's structure, and stops once it's predicted to gain under 8 meV more (16 in r²SCAN, after its first step), so distances may be a few hundredths of an Å off its own minimum, or still the last one's. One k-point can split bonds that should be equal, by as much as 6% for a soft centre in a narrow gap, and so a splitting of that size doesn't show a real distortion. A guest's move off its site may be false too. Orbitals are Kohn–Sham ones at the supercell's one k-point, which misses the band edges, and count from that functional's own valence-band top with no correction for the cell's charge, so they aren't transition levels. The nearest atoms needn't all be bonded.", "host_band_edges_on_r²SCAN+rVV10's_structure_with_the_mean_potentials_aligned": {"r²SCAN+rVV10": {"valence_band_top_eV": 0.0, "conduction_band_bottom_eV": 0.13}, "HSE06": {"valence_band_top_eV": -0.16, "conduction_band_bottom_eV": 0.26}}, "host_static_permittivity_in_HSE06_principal_values": [14.7, 14.7, 14.7], "r²SCAN+rVV10": {"moments_and_shares": "within VASP's atomic spheres", "nearest_atoms_of_the_replaced_atom_Å": {"As": [2.63, 2.63, 2.64, 2.64]}, "by_charge": {"+1": {"no_atom_moved_in_this_functional": true, "nearest_atoms_Å": {"As": [2.5, 2.5, 2.5, 2.5]}, "guest_off_its_site_Å": 0.01, "largest_move_of_a_host_atom_Å": 0.14, "the_cell's_moment_μB": 0, "highest_filled_orbital": {"eV": -0.15, "percent_on_the_guest": 0}, "lowest_empty_orbital": {"eV": 1.01, "percent_on_the_guest": 19}}}}, "HSE06": {"moments_and_shares": "Hirshfeld's and Voronoi's, in our DFT code", "nearest_atoms_of_the_replaced_atom_Å": {"As": [2.63, 2.63, 2.64, 2.64]}, "by_charge": {"+1": {"no_atom_moved_in_this_functional": true, "nearest_atoms_Å": {"As": [2.5, 2.5, 2.5, 2.5]}, "guest_off_its_site_Å": 0.01, "largest_move_of_a_host_atom_Å": 0.14, "the_cell's_moment_μB": 0, "highest_filled_orbital": {"eV": -0.21, "percent_on_the_guest": 0}, "lowest_empty_orbital": {"eV": 1.43, "percent_on_the_guest": 12}}}}, "DD-RSH-CAM": {"moments_and_shares": "Hirshfeld's and Voronoi's, in our DFT code", "nearest_atoms_of_the_replaced_atom_Å": {"As": [2.63, 2.63, 2.64, 2.64]}, "by_charge": {"+1": {"no_atom_moved_in_this_functional": true, "nearest_atoms_Å": {"As": [2.5, 2.5, 2.5, 2.5]}, "guest_off_its_site_Å": 0.01, "largest_move_of_a_host_atom_Å": 0.14, "the_cell's_moment_μB": 0, "highest_filled_orbital": {"eV": -0.19, "percent_on_the_guest": 0}, "lowest_empty_orbital": {"eV": 1.5, "percent_on_the_guest": 13}}}}}, "structure": {"host": {"relaxed_in": "r²SCAN+rVV10", "relaxed_by": "our DFT code", "cell": {"a": 6.082}, "sites": [["In", "4a", 0, 0, 0], ["As", "4c", 0.25, 0.25, 0.25]], "starting_structure": "a measured one from the Crystallography Open Database"}, "defect_in_r²SCAN+rVV10": {"supercell_vectors_Å": [[9.123, 0.0, -9.123], [0.0, 9.123, -9.123], [9.123, 9.123, 0.0]], "the_16_nearest_atoms_from_the_guest_by_charge_Å": {"+1": [["As", 1.43, 1.45, 1.44], ["As", -1.45, -1.44, 1.44], ["As", 1.45, -1.44, -1.45], ["As", -1.44, 1.45, -1.44], ["In", -0.02, -3.02, -3.03], ["In", 3.04, -3.02, 0.03], ["In", -3.04, -3.02, -0.03], ["In", 0.03, -3.02, 3.04], ["In", -3.03, 0.04, 3.03], ["In", 3.03, -0.01, 3.03], ["In", 3.04, 0.05, -3.03], ["In", -3.03, -0.02, -3.04], ["In", -3.03, 3.04, 0.03], ["In", 0.03, 3.04, -3.03], ["In", 3.03, 3.05, -0.03], ["In", -0.03, 3.05, 3.03]]}}}, "notes": {"on all the methods": ["Charges from +1 to −1 were calculated, in a supercell of 54 atoms whose images lie 12.9 Å apart. There, at one mean-value k-point, away from Γ, VASP relaxed 13 defect structures with PBEsol, and then, with r²SCAN+rVV10, the best at each charge that the defect held. A relaxation stops, often at its first step in the second functional, once it is predicted to gain under 4 meV more in the first or 8 meV in the second (16 after its first step), and that gain is counted. One that runs out of steps may have up to 50 meV left. The size correction (after Kumagai and Oba) uses a static permittivity of 14.7, from our DFT code's perturbation theory with HSE06. Of the structures in PBEsol, 4 began from random distortions, at a charge of +1. Where PBEsol left other forms near the best there, the lowest few were relaxed in r²SCAN+rVV10 too. That stage found no clearly lower state that is counted.", "At a charge of +1, it has 4 As at 2.50 Å, where In had 4 As at 2.63 Å.", "With so narrow a gap in r²SCAN the bands are far from parabolic, so the band mass is rough, and so is a shallow level's depth.", "Only the nearest neighbours are listed, so longer bonds may be left out.", "Every value leaves out spin–orbit coupling, which in r²SCAN+rVV10 narrows the host's gap by 0.11 eV (80%).", "The host was relaxed with its symmetry kept. On a coarser k-mesh that both codes took, VASP's gap with the supercell's PAW files differs from our DFT code's in HSE06 by −0.006 eV (−1.5%), and in DD-RSH-CAM by −0.042 eV (−7.8%). The conduction-band bottom is set by our DFT code's gap, so depths below it from VASP's cells would change by as much against VASP's own.", "DD-RSH-CAM's share of exact exchange comes from the electronic permittivity in HSE06, since r²SCAN nearly closes the gap, and wasn't made self-consistent. Fitted to the screening in the random-phase approximation on r²SCAN's bands, its inverse range is 1.17 Å⁻¹.", "Spin–orbit coupling closes the host's gap in r²SCAN, or nearly does, and may invert its bands, so that gap's change may understate how far the edges move.", "The search can still miss a lower structure. In 91 settled defects of a random sample, twelve further random starting structures at each charge that they held lowered the least energy at some Fermi level by over 0.1 eV in 11, in r²SCAN's first supercell. The median of those falls was 0.4 eV (17% of the gap), and the largest 1.9 eV. Counting unstable charges too, 27 of 424 states fell by over 0.1 eV. This record's values include no such further random structures.", "To scale any error here, 0.1 eV is 23% of this crystal's gap in HSE06. The tests and other runs of ours that the methods' notes cite mostly used earlier builds of the programs."], "on r²SCAN+rVV10": ["Aligned by the mean electrostatic potential, HSE06's valence-band top lies 0.16 eV below r²SCAN+rVV10's, and its conduction-band bottom 0.14 eV above r²SCAN+rVV10's, whose gap is 0.13 eV with the supercell's settings. Unless it is said below, a deep level stays put while those edges move, so its depth changes by that edge's shift.", "With r²SCAN+rVV10, VASP also relaxed the states that are stable or nearly so in a larger supercell, of 128 atoms whose images lie 17.2 Å apart, and corrected them likewise. That changed their energies by −0.05 eV at +1. In that cell they and the perfect crystal were last relaxed with four k-points in place of one, which by itself changed their energies by up to 0.01 eV. The results include those changes, while the structures are the first cell's. Any other charge takes the change of the nearest one that was repeated. Counting from the valence-band top, the first cell alone gave (+1/0) shallow, under 0.01 eV from the conduction-band bottom by a hydrogen-like model.", "The level (+1/0) is shallow: no deeper state of its electron was found by a search that began in PBEsol, and a hydrogen-like model with a calculated band mass of 0.046 free-electron masses binds it by under 0.01 eV.", "With the Fermi level at the valence-band top, the formation energy is 2.18 eV at a charge of −1. By these runs that charge is never stable, and in a larger cell the defect may not keep it.", "With the Fermi level less than 0.15 eV above the valence-band top its energy is below zero, so it would form until it had pushed the Fermi level back.", "The chemical potentials rest on energies at 0 K in r²SCAN+rVV10, by our DFT code, of the elements, the host and any competing phases, each relaxed within its symmetry and searched for lower magnetic states in small cells. Those phases were picked from lists of known and predicted crystals by earlier calculations and learned potentials' estimates, so one may have been missed. Unmeasured cells that seem to be only the host with a little of the guest weren't counted.", "The formation energy depends only on the difference between the two chemical potentials, and other pairs may give the same."], "on HSE06": ["Our DFT code then relaxed the perfect cell and three of the defect's structures in HSE06, on the same lattice but without dispersion forces. The perfect cell's atoms hardly moved. The valence-band top is the perfect cell's highest level, moved by HSE06's step from its k-point to the true top, and the gap of 0.4 eV is HSE06's by our DFT code.", "At each structure's end our DFT code searched for a lower electronic state, with the net spin free. The atoms were held in that search, so it can miss a state that is lower only once they have moved. For the states that count it found none more than 0.03 eV lower.", "With r²SCAN+rVV10, VASP also relaxed the states that are stable or nearly so in a larger supercell, of 128 atoms whose images lie 17.2 Å apart, and corrected them likewise. That changed their energies by −0.05 eV at +1. In that cell they and the perfect crystal were last relaxed with four k-points in place of one, which by itself changed their energies by up to 0.01 eV. HSE06 wasn't run in that cell, and its energies at those charges are given the same changes. Any other charge takes the change of the nearest one that was repeated.", "As the Fermi level rises through the gap, the defect's charge goes from +1 to 0. (+1/0) is shallow: no deeper state of its electron was found, and a hydrogen-like model with a calculated band mass of 0.046 free-electron masses binds it by under 0.01 eV. No negative state was found to be stable in the gap.", "Counting from the valence-band top, the study from r²SCAN+rVV10's energies, in the same gap, has (+1/0) shallow, under 0.01 eV from the conduction-band bottom by a hydrogen-like model.", "The defect's own relaxation in HSE06 gained 0.00 eV at +1, 0.01 eV at 0 and 0.00 eV at −1.", "A shallow level's depth isn't the hybrid's own, since the model takes the mass and permittivity that the study in r²SCAN used."], "on DD-RSH-CAM": ["Our DFT code then relaxed the perfect cell and three of the defect's structures in DD-RSH-CAM, on the same lattice but without dispersion forces. The perfect cell's atoms hardly moved. The valence-band top is the perfect cell's highest level, moved by DD-RSH-CAM's step from its k-point to the true top, and the gap of 0.5 eV is DD-RSH-CAM's by our DFT code. DD-RSH-CAM's share of exact exchange falls from 100% at short range to 8% at long range, which is the inverse of the crystal's electronic permittivity, and is half way between at 0.4 Å.", "At each structure's end our DFT code searched for a lower electronic state, with the net spin free. The atoms were held in that search, so it can miss a state that is lower only once they have moved. For the states that count it found none more than 0.03 eV lower.", "With r²SCAN+rVV10, VASP also relaxed the states that are stable or nearly so in a larger supercell, of 128 atoms whose images lie 17.2 Å apart, and corrected them likewise. That changed their energies by −0.05 eV at +1. In that cell they and the perfect crystal were last relaxed with four k-points in place of one, which by itself changed their energies by up to 0.01 eV. DD-RSH-CAM wasn't run in that cell, and its energies at those charges are given the same changes. Any other charge takes the change of the nearest one that was repeated.", "As the Fermi level rises through the gap, the defect's charge goes from +1 to 0. (+1/0) is shallow: no deeper state of its electron was found, and a hydrogen-like model with a calculated band mass of 0.046 free-electron masses binds it by under 0.01 eV. No negative state was found to be stable in the gap.", "Counting from the valence-band top, the study from r²SCAN+rVV10's energies, in HSE06's gap of 0.4 eV, has (+1/0) shallow, under 0.01 eV from the conduction-band bottom by a hydrogen-like model.", "The defect's own relaxation in DD-RSH-CAM gained 0.00 eV at +1, 0.00 eV at 0 and 0.00 eV at −1.", "A shallow level's depth isn't the hybrid's own, since the model takes the mass and permittivity that the study in r²SCAN used."]}, "run_times": ["HSE06 single point, with a search for lower states, in our DFT code (54 atoms): 255 s on 8 vCPUs (AMD EPYC).", "HSE06 relaxation, with a search for lower states, in our DFT code (54 atoms): 146 s on 8 vCPUs (AMD EPYC).", "HSE06 band edges of the host in our DFT code (2 atoms): 5 s on 16 vCPUs (AMD EPYC).", "HSE06 relaxation, with a search for lower states, in our DFT code, 3 runs (54 atoms): 12 to 37 s each on one H200.", "DD-RSH-CAM single point, with a search for lower states, in our DFT code (54 atoms): 230 s on 8 vCPUs (AMD EPYC).", "DD-RSH-CAM relaxation, with a search for lower states, in our DFT code (54 atoms): 110 s on 8 vCPUs (AMD EPYC).", "DD-RSH-CAM band edges of the host in our DFT code (2 atoms): 8 s on 16 vCPUs (AMD EPYC).", "DD-RSH-CAM relaxation, with a search for lower states, in our DFT code, 3 runs (54 atoms): 17 to 23 s each on one H200.", "HSE06 single point of a reference in our DFT code, 2 runs (1 to 2 atoms): 15 to 16 s each on 8 vCPUs (AMD EPYC).", "r²SCAN+rVV10 single point, with a search for lower states, in our DFT code, 2 runs (54 atoms): 44 to 111 s each on 8 vCPUs (AMD EPYC, Intel Xeon).", "r²SCAN+rVV10 single point of a reference in our DFT code, 2 runs (1 to 2 atoms): 3 to 8 s each on 8 vCPUs (AMD EPYC, Intel Xeon)."]}